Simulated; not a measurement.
{"formula": "Ba2MnUO6", "space_group": "Fm-3m", "property": "magnetic ground state among collinear orders", "method": {"name": "r²SCAN+U (U = 1.7 eV on Mn and 1 eV on uranium)", "program": "dft", "known_error": "On oxides and halides with a U in our tests, it told rightly whether a magnet has a net moment or is an antiferromagnet in 158 of 184, missed measured ordered moments by 0.3 μB on average, and gave an order to 10 of 11 that really have none."}, "notes": ["The moments are spins alone, and a site's is that within a sphere whose radius is about 0.4 of its atom's shortest bond.", "The values with spin–orbit coupling rest on a further run, with no atom moved and the spins started along c. All the others leave it out.", "In our tests on oxides of divalent Mn or Ni, the gap in r²SCAN with a U was mostly too narrow, by up to 1.8 eV."], "caution": "Some of these results are doubtful; see the notes after them.", "structure": {"cell": {"a": 8.484}, "sites": [["Ba", "8c", 0.25, 0.25, 0.25], ["Mn", "4a", 0, 0, 0], ["U", "4b", 0.5, 0.5, 0.5], ["O", "24e", 0.2542, 0, 0]], "relaxed_in": "r²SCAN+U (U = 1.7 eV on Mn and 1 eV on uranium)", "starting_structure": "a calculated one from the Materials Project"}, "values": {"magnetic_order": "ferromagnetic", "kind_of_order_is_decided_in_this_method": true, "net_moment_μB_per_formula_unit": 5.0, "magnetisation_T": 0.38, "site_moments_μB": {"Mn": 4.16, "U": 0.22}, "with_spin_orbit": {"sizes_of_spin_moments_μB": {"Mn": 4.16, "U": 0.2}, "net_spin_moment_μB_per_formula_unit": 4.98}, "without_it_on_the_same_k_points": {"sizes_of_spin_moments_μB": {"Mn": 4.16, "U": 0.22}, "net_spin_moment_μB_per_formula_unit": 5.0}, "list_of_orders": [{"order": "parallel spins", "energy_meV_per_magnetic_atom": 0}, {"order": "spins opposed in 2/3 of the Mn–Mn pairs at 6.00 Å", "energy_meV_per_magnetic_atom": 1.3}, {"order": "spins opposed in 1/4 of the Mn–Mn pairs at 6.00 Å", "energy_meV_per_magnetic_atom": 6.6}, {"order": "spins opposed in half of the Mn–Mn pairs at 6.00 Å", "energy_meV_per_magnetic_atom": 13.4}]}, "ground_state": {"method": "r²SCAN+U", "program": "dft", "energy_above_hull_meV_per_atom": 0}, "notes_on_the_results": {"notes": ["By their coarse meshes of k-points, the list's energies can be several meV off.", "The pairs that O bridges at over 140° are Mn–O–U at 4.24 Å (180°).", "This is the lowest state found from four collinear starts. The list's distances and energies, per Mn, are from rougher runs with fewer k-points, on the structure relaxed from parallel spins. With the full k-points, and relaxed only where that promised a gain, the best other state lies 1.5 meV per Mn higher."]}}